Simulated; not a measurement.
{"formula": "UOIBr2", "space_group": "C2/m", "property": "effective masses", "method": {"name": "r²SCAN+rVV10 without spin–orbit coupling or phonons, as the bare bands' conductivity masses, averaged over each edge's carriers at 300 K", "program": "The DFT code and BoltzTraP2 26.3.1"}, "notes": ["A carrier's mass is the harmonic mean over directions.", "The distance to the next band is the least at one k-point, among the states within 0.1 eV of the edge.", "The moments are held in their order, which a real crystal may have lost at 300 K. Another order, even of nearly the same energy, can halve or double a heavy mass.", "Values are capped at 50 mₑ. A heavier mass is only rough, and the interpolation's noise can make it far too light.", "In reality an actinide's 5f bands are much changed by spin–orbit coupling and by correlation, which are left out, so the figures for any edge that is made of them are only a rough guide.", "Coordinates of k are in the reciprocal axes of the conventional cell.", "The remaining notes are on the crystal's structure and ground state.", "A partly filled 5f shell has several states in r²SCAN, and a calculation can end in one that is up to 0.1 eV per atom above the lowest, with another gap and another ranking of the magnetic orders.", "The ground state's moments on uranium are the spins alone, without the orbital moments that spin–orbit coupling brings. The real moments on uranium, and their order, may be quite different, or they may vanish.", "r²SCAN puts the filled 5f levels of uranium too high and the empty ones too low, so the real gap may be much wider than r²SCAN's, as it was by 1.5 to 2 eV in our tests of three dioxides.", "With spin–orbit coupling a gap in r²SCAN+rVV10 is usually too narrow, so it needn't be nearer the real one than the gap without.", "r²SCAN+rVV10 can choose the wrong magnetic order, or give one to a crystal that really has none."], "caution": "Some of these results are doubtful; see the notes after them.", "values": {"electron_mass_mₑ": 21, "electron_masses_by_direction_mₑ": {"along b": 7.9, "at 14° from a": "over 50", "at 14° from the normal to the ab plane": "over 50"}, "electron_density_of_states_mass_mₑ": 19, "effective_density_of_conduction_states_at_300_K_per_cm3": 2.2e+21, "conduction_bottom_at": "near k = (0.6, 0.22, 0.21)", "distance_to_the_next_conduction_band_of_its_spin_eV": 0.1, "hole_mass_mₑ": 1.4, "hole_masses_by_direction_mₑ": {"along b": 0.46, "at 10° from a": 34, "at 10° from the normal to the ab plane": "over 50"}, "hole_density_of_states_mass_mₑ": 5.0, "effective_density_of_valence_states_at_300_K_per_cm3": 2.8e+20, "valence_top_at": "Γ", "distance_to_the_next_valence_band_of_its_spin_eV": 0.02}, "structure": {"cell": {"a": 17.784, "b": 3.967, "c": 10.146, "beta": 121.77}, "sites": [["U", "4i", 0.1992, 0, 0.3152], ["O", "4i", 0.27, 0, 0.5846], ["I", "4i", 0.3607, 0, 0.3147], ["Br", "4i", 0.043, 0, 0.2871], ["Br", "4i", 0.3709, 0, 0.9337]], "relaxed_in": "r²SCAN+rVV10", "starting_structure": "a calculated one, made by putting other elements into a structure from the Materials Project or the Crystallography Open Database and relaxing it with the learned potential PET-OMat"}, "ground_state": {"method": "r²SCAN+rVV10", "program": "dft", "energy_above_hull_meV_per_atom": 26, "magnetic_order": "antiferromagnetic"}, "notes_on_the_results": {"notes": ["Electrons, whose edge lies at a point near k = (0.6, 0.22, 0.21): 7.89 mₑ along b, 98 at 14° from a and 240 at 14° from the normal to the ab plane, with a harmonic mean of 21.3. Their density-of-states mass, with all bands and valleys, is 19.5 mₑ. At the edge's own wavevector, the next band of its spin lies 0.32 eV higher. Among the states within 0.1 eV of the edge, that vertical distance falls to about 0.10 eV.", "Holes, whose edge lies at Γ: 0.46 mₑ along b, 34.0 at 10° from a and 150 at 10° from the normal to the ab plane, with a harmonic mean of 1.37. Their density-of-states mass, with all bands and valleys, is 4.96 mₑ. At the edge's own wavevector, the next band of its spin lies 0.06 eV lower. Among the states within 0.1 eV of the edge, that vertical distance falls to about 0.02 eV.", "The gap of these bands, 0.72 eV, is well under HSE06's, 1.57, so their edges may be other states than the real ones, or have other shapes.", "The remaining notes are on the crystal's structure and ground state.", "A distortion to a lower symmetry strains the crystal by up to 0.3% and shifts atoms by up to 0.06 Å, which is averaged out in the structure that is given."], "on_the_method": {"known_error": "We have no test on magnets or on bands as narrow as its electrons', whose masses depend strongly on the functional, and whose real carriers often hop as small polarons."}}, "run_times": {"this_property": ["r²SCAN+rVV10 single point with band energies, 6 runs (10 atoms, 128 k-points, spin-polarised): from 29 s (bands at 91 k-points) to 2.5 min (bands at 320 k-points) on 16 vCPUs, summing to 7.6 min.", "BoltzTraP2, band interpolation and Boltzmann transport (10 atoms, 14 bands, 617 irreducible k-points): 12 s on 4 vCPUs (AMD EPYC).", "Together these used 2.0 vCPU-hours."]}}